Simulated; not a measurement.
{"formula": "Ti2SeS3", "space_group": "R-3m", "property": "plasma frequency and Fermi velocity", "method": {"name": "r²SCAN+rVV10", "program": "The DFT code and BoltzTraP2 26.3.1", "known_error": "In our tests on 28 metals, its plasma frequencies missed the measured ones by 13% in the median and were mostly too high, most of all in the magnets Fe and FeSn, at 1.7 and 2.6 times the measured."}, "notes": ["BoltzTraP2 interpolated the bands from 5033 irreducible k-points. The sums over the Fermi surface are at 300 K, without spin–orbit coupling. The plasma frequency is Drude's, unscreened. All electrons are taken to have one mean free path λ, which isn't calculated. Correlations that make electrons heavier are left out."], "caution": "Some of these results are doubtful; see the notes after them.", "values": {"plasma_frequency_eV": 0.7, "rms_fermi_velocity_1e5_m_per_s": 2.47, "resistivity_times_mean_free_path_1e-16_ohm_m2": 270, "lowest_plasma_frequency_eV": 0.27, "highest_plasma_frequency_eV": 0.84, "resistivity_times_mean_free_path_along_best_axis_1e-16_ohm_m2": 197, "resistivity_times_mean_free_path_along_worst_axis_1e-16_ohm_m2": null}, "structure": {"cell": {"a": 6.878, "c": 18.139}, "sites": [["Ti", "3a", 0, 0, 0], ["Ti", "9e", 0.5, 0, 0], ["Se", "6c", 0, 0, 0.2459], ["S", "18h", 0.1662, 0.8338, 0.5902]], "relaxed_in": "r²SCAN+rVV10", "starting_structure": "a calculated one from the Alexandria database"}, "ground_state": {"method": "r²SCAN+rVV10", "program": "dft", "energy_above_hull_meV_per_atom": 14, "magnetic_order": "none"}, "notes_on_the_results": {"notes": ["The plasma frequency is 0.84 eV in the ab plane and 0.27 along c, with a root mean square of 0.70. On their own k-mesh, these sums have 0.064 states per eV and atom at the Fermi level.", "The resistivity times λ is 197 × 10⁻¹⁶ Ω m² in the ab plane and 1100 along c, with a harmonic mean of 270. A product of over 999 isn't given as a value, since it is only rough, and the k-mesh's noise can make it far too low.", "In this method it has few carriers, whose number rests on a slight overlap of the bands, so these figures are only rough.", "The remaining notes are on the crystal's structure and ground state.", "The ground state's bands, in r²SCAN+rVV10, touch or overlap only slightly, and that functional can close a real gap."]}, "run_times": {"this_property": ["r²SCAN+rVV10 single point with band energies, 15 runs (12 atoms, 6×6×6 k-mesh): from 6 s (bands at 44 k-points) to 41 s (bands at 1,258 k-points) on 16 vCPUs (AMD EPYC), summing to 6.1 min.", "BoltzTraP2, band interpolation and Boltzmann transport, 5 runs (12 atoms, 6 bands): from 3 s (44 irreducible k-points) to 23 s (1,834 irreducible k-points) on 4 vCPUs (AMD EPYC), summing to 36 s.", "BoltzTraP2, band interpolation and Boltzmann transport (12 atoms, 6 bands, 5,033 irreducible k-points): 2.0 min on 32 vCPUs (AMD EPYC).", "Together these used 2.7 vCPU-hours."]}}